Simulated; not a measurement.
{"material": "Ir(001) on HfO₂(110) (polar orthorhombic hafnia structure)", "family": "metal films on oxides and halides", "design": {"metal": "Ir(001)", "substrate": "o-HfO2(110)"}, "interface": "Ir(001) on HfO₂(110) (polar orthorhombic hafnia structure)", "metal_structure": "fcc", "model": "A clean film on a clean face, at 0 K. It is strained to a common cell with at least six of its atoms to a layer, and never to a smaller one or a multiple of that, even where the two lattices match, so it usually meets the face at many different sites. The work of adhesion is the work to part them, or twice the metal's surface energy if that is less. The contact angle follows from it by the Young–Dupré equation.", "method": "r²SCAN+rVV10 with PAW at 450 eV, in the DFT code. The learned potential PET-MAD searched for the face's reconstruction and the film's placing, and DFT relaxed the lowest that it found, with the ceramic's lower half held and the film's outer layers rigid. There is no dipole correction. Each material's crystal and surface energy, and an insulator's band edges, were calculated once beforehand, and aren't among this design's timed runs.", "check_against_measurements": {"summary": "The work of adhesion was compared with published wetting, mostly read at second hand (Harding 1970, Ogino 1973, Li 1992, Gladkikh 2015, and others). Nearly all is of liquid drops, whose works were divided by 0.78, the median ratio of the liquids' measured tensions to the calculated surface energies. On 46 pairs, changes were 0.73 J/m² off, against 0.84 for predicting none, but changes of substrate alone were no better than predicting none, and Fe, Co and Ni on silica came out about 1 J/m² too low. So the least change is supported only for a change of metal. A single contact angle, fitted to all pairs, does better, at 0.60. Pairs that reacted in the laboratory were left out, though some are allowed here, such as Ti on MgO. The angle was not scored, and the height and the barrier are unchecked. Three pairs that were found later, on Y₂O₃ and BaTiO₃, were missed by 0.4 to 0.6 J/m², and leave those figures nearly as they are. Only 16 of the listed crystals were compared, so the rest are unchecked, as are films of Sb, Bi and compounds.", "properties": {"work of adhesion": {"bar": "missed, with an error in a change of 0.73 J/m² where at most 0.45 was allowed, and 73% of signs right where 80% were needed", "least_change_taken_as_resolved": "0.8 J/m²"}}, "failed": {"a work of adhesion's change between two substrates": "an error in a change of 0.68 J/m², against a bar of 0.45 and 0.60 for predicting no change"}}, "caution": "Some of these results are doubtful; see the notes after them.", "work_of_adhesion_J_per_m2": 2.2, "work_to_part_J_per_m2": 2.2, "work_to_part_before_sides_relax_J_per_m2": 2.82, "work_to_part_by_PET_MAD_J_per_m2": 1.44, "given_back_as_sides_relax_J_per_m2": {"film": 0.19, "ceramic": 0.42}, "contact_angle_degrees": 112, "metal_surface_energy_J_per_m2": 3.55, "ceramic_surface_energy_mean_of_both_faces_J_per_m2": 2.02, "first_layer_above_highest_ceramic_atom_angstrom": 2.07, "first_layer_to_nearest_ceramic_atom": {"Ir–O": {"least_angstrom": 2.0, "mean_angstrom": 2.54, "film_atoms": 10, "film_atoms_near_the_least": 5, "near_means_within_angstrom": 0.35}, "Ir–Hf": {"least_angstrom": 2.83, "mean_angstrom": 2.98, "film_atoms": 10, "film_atoms_near_the_least": 8, "near_means_within_angstrom": 0.35}}, "in_the_top_angstrom_of_a_cell_of_the_bare_face": "4 O and 2 Hf", "area_angstrom2": 73.1, "film_principal_strains": [0.0693, -0.0697], "angle_as_laid_between_film_shortest_in_plane_bond_and_face_shortest_repeat_degrees": 0.0, "k_mesh": [5, 2, 1], "electron_barrier_with_HSE06_edges_eV": 3.13, "ceramic_HSE06_gap_on_its_mesh_eV": 6.14, "barrier_range_over_the_middle_atoms_eV": 0.54, "barrier_definition": "The bulk's HSE06 conduction edge, lined up on the electrostatic potential at the slab's middle atoms, less the slab's r²SCAN+rVV10 Fermi level. The range is the span of those atoms' line-ups. That span is between single sites of a thin, relaxed slab, and isn't the mean's error. In 173 test designs the innermost atoms alone moved the mean by at most about 0.25 eV.", "bulk_HSE06_and_r2SCAN_edges_seconds_on_16_CPUs": 103, "crystals": ["HfO₂ is indexed in Pca21, with a = 5.230 Å, b = 5.018 Å, c = 5.045 Å, as DFT relaxed it. It started from the Materials Project's entry mp-685097, which PET-MAD relaxed first."], "structure_relaxed_by_PET_MAD": {"cell_angstrom": [[0.0, 5.045, 0.0], [-14.496, 0.0, 0.0], [0.0, 0.0, 28.39]], "elements": ["O", "O", "O", "O", "O", "O", "Hf", "Hf", "Hf", "Hf", "O", "O", "O", "O", "Hf", "Hf", "Hf", "Hf", "O", "O", "O", "O", "O", "O", "O", "O", "O", "O", "O", "O", "Hf", "Hf", "Hf", "Hf", "O", "O", "O", "O", "Hf", "Hf", "Hf", "Hf", "O", "O", "O", "O", "O", "O", "O", "O", "O", "O", "O", "O", "Hf", "Hf", "Hf", "Hf", "O", "O", "O", "O", "Hf", "Hf", "Hf", "Hf", "O", "O", "O", "O", "O", "O", "Ir", "Ir", "Ir", "Ir", "Ir", "Ir", "Ir", "Ir", "Ir", "Ir", "Ir", "Ir", "Ir", "Ir", "Ir", "Ir", "Ir", "Ir", "Ir", "Ir", "Ir", "Ir", "Ir", "Ir", "Ir", "Ir", "Ir", "Ir", "Ir", "Ir", "Ir", "Ir", "Ir", "Ir", "Ir", "Ir", "Ir", "Ir", "Ir", "Ir"], "positions_angstrom": [[-2.454, 1.201, 5.5], [-9.702, 1.201, 5.5], [-6.848, 3.395, 5.515], [-14.096, 3.395, 5.515], [-2.361, 3.814, 5.672], [-9.609, 3.814, 5.672], [-4.039, 0.007, 5.947], [-11.287, 0.007, 5.947], [-0.706, 4.972, 5.973], [-7.954, 4.972, 5.973], [-5.944, 0.827, 6.04], [-13.192, 0.827, 6.04], [-4.441, 3.233, 6.796], [-11.689, 3.233, 6.796], [-2.484, 2.509, 7.228], [-9.733, 2.509, 7.228], [-6.286, 2.542, 7.247], [-13.534, 2.542, 7.247], [-0.796, 1.267, 7.596], [-8.044, 1.267, 7.596], [-3.631, 0.718, 7.706], [-10.879, 0.718, 7.706], [-0.757, 3.81, 7.702], [-8.005, 3.81, 7.702], [-5.897, 1.255, 9.059], [-13.146, 1.255, 9.059], [-3.083, 3.217, 9.101], [-10.331, 3.217, 9.101], [-5.81, 3.787, 9.154], [-13.059, 3.787, 9.154], [-0.362, 0.016, 9.394], [-7.61, 0.016, 9.394], [-4.152, 5.023, 9.566], [-11.4, 5.023, 9.566], [-2.184, 0.693, 9.977], [-9.432, 0.693, 9.977], [-0.677, 3.242, 10.446], [-7.932, 3.232, 10.442], [-5.991, 2.511, 10.849], [-13.221, 2.518, 10.852], [-2.496, 2.523, 10.995], [-9.734, 2.506, 11.014], [-4.324, 1.261, 11.215], [-11.564, 1.251, 11.25], [-7.062, 0.711, 11.291], [-14.305, 0.74, 11.296], [-4.216, 3.773, 11.332], [-11.438, 3.773, 11.329], [-2.222, 1.28, 12.731], [-9.372, 1.256, 12.74], [-6.494, 3.217, 12.736], [-13.75, 3.25, 12.726], [-2.062, 3.794, 12.799], [-9.264, 3.764, 12.844], [-3.849, 0.004, 13.014], [-11.075, -0.035, 13.045], [-0.37, 5.023, 13.1], [-7.6, 5.019, 13.132], [-5.668, 0.697, 13.542], [-12.882, 0.669, 13.663], [-4.161, 3.383, 14.273], [-11.386, 3.218, 14.136], [-2.234, 2.508, 14.508], [-9.418, 2.481, 14.546], [-5.933, 2.428, 14.566], [-13.278, 2.475, 14.573], [-0.583, 1.291, 14.643], [-7.73, 1.224, 14.821], [-3.442, 0.854, 14.941], [-10.397, 0.7, 14.908], [-0.477, 3.748, 14.89], [-7.586, 3.692, 14.918], [-15.182, 3.909, 16.951], [-12.541, 3.239, 17.182], [-9.855, 3.408, 17.271], [-7.307, 3.66, 16.943], [-17.929, 3.338, 17.032], [-15.87, 6.406, 17.041], [-13.252, 5.768, 17.088], [-10.763, 5.952, 16.874], [-6.721, 6.123, 16.944], [-18.574, 5.829, 16.958], [-16.818, 4.711, 18.962], [-14.107, 4.694, 19.223], [-11.255, 4.715, 19.11], [-8.432, 4.74, 19.102], [-5.674, 4.684, 18.866], [-17.07, 2.181, 19.17], [-14.208, 2.19, 19.035], [-11.154, 2.174, 19.158], [-8.128, 2.2, 18.984], [-5.245, 2.165, 18.959], [-15.574, 3.454, 20.973], [-12.675, 3.454, 20.973], [-9.776, 3.454, 20.973], [-6.876, 3.454, 20.973], [-18.473, 3.454, 20.973], [-15.574, 5.977, 20.973], [-12.675, 5.977, 20.973], [-9.776, 5.977, 20.973], [-6.876, 5.977, 20.973], [-18.473, 5.977, 20.973], [-17.024, 4.715, 22.89], [-14.124, 4.715, 22.89], [-11.225, 4.715, 22.89], [-8.326, 4.715, 22.89], [-5.427, 4.715, 22.89], [-17.024, 2.193, 22.89], [-14.124, 2.193, 22.89], [-11.225, 2.193, 22.89], [-8.326, 2.193, 22.89], [-5.427, 2.193, 22.89]]}, "structure_relaxed_by_DFT": {"cell_angstrom": [[0.0, 5.045, 0.0], [-14.496, 0.0, 0.0], [0.0, 0.0, 28.39]], "elements": ["O", "O", "O", "O", "O", "O", "Hf", "Hf", "Hf", "Hf", "O", "O", "O", "O", "Hf", "Hf", "Hf", "Hf", "O", "O", "O", "O", "O", "O", "O", "O", "O", "O", "O", "O", "Hf", "Hf", "Hf", "Hf", "O", "O", "O", "O", "Hf", "Hf", "Hf", "Hf", "O", "O", "O", "O", "O", "O", "O", "O", "O", "O", "O", "O", "Hf", "Hf", "Hf", "Hf", "O", "O", "O", "O", "Hf", "Hf", "Hf", "Hf", "O", "O", "O", "O", "O", "O", "Ir", "Ir", "Ir", "Ir", "Ir", "Ir", "Ir", "Ir", "Ir", "Ir", "Ir", "Ir", "Ir", "Ir", "Ir", "Ir", "Ir", "Ir", "Ir", "Ir", "Ir", "Ir", "Ir", "Ir", "Ir", "Ir", "Ir", "Ir", "Ir", "Ir", "Ir", "Ir", "Ir", "Ir", "Ir", "Ir", "Ir", "Ir", "Ir", "Ir"], "positions_angstrom": [[-2.454, 1.201, 5.5], [-9.702, 1.201, 5.5], [-6.848, 3.395, 5.515], [-14.096, 3.395, 5.515], [-2.361, 3.814, 5.672], [-9.609, 3.814, 5.672], [-4.039, 0.007, 5.947], [-11.287, 0.007, 5.947], [-0.706, 4.972, 5.973], [-7.954, 4.972, 5.973], [-5.944, 0.827, 6.04], [-13.192, 0.827, 6.04], [-4.441, 3.233, 6.796], [-11.689, 3.233, 6.796], [-2.484, 2.509, 7.228], [-9.733, 2.509, 7.228], [-6.286, 2.542, 7.247], [-13.534, 2.542, 7.247], [-0.796, 1.267, 7.596], [-8.044, 1.267, 7.596], [-3.631, 0.718, 7.706], [-10.879, 0.718, 7.706], [-0.757, 3.81, 7.702], [-8.005, 3.81, 7.702], [-5.897, 1.255, 9.059], [-13.146, 1.255, 9.059], [-3.083, 3.217, 9.101], [-10.331, 3.217, 9.101], [-5.81, 3.787, 9.154], [-13.059, 3.787, 9.154], [-0.362, 0.016, 9.394], [-7.61, 0.016, 9.394], [-4.152, 5.023, 9.566], [-11.4, 5.023, 9.566], [-2.184, 0.693, 9.977], [-9.432, 0.693, 9.977], [-0.677, 3.234, 10.428], [-7.926, 3.216, 10.428], [-5.99, 2.511, 10.856], [-13.21, 2.521, 10.848], [-2.496, 2.531, 10.988], [-9.726, 2.504, 11.022], [-4.324, 1.262, 11.21], [-11.562, 1.25, 11.241], [-7.041, 0.69, 11.282], [-14.284, 0.734, 11.271], [-4.212, 3.774, 11.335], [-11.43, 3.77, 11.314], [-2.216, 1.281, 12.694], [-9.35, 1.237, 12.708], [-6.452, 3.202, 12.742], [-13.741, 3.241, 12.696], [-2.067, 3.802, 12.777], [-9.238, 3.742, 12.824], [-3.842, 0.019, 13.02], [-11.063, -0.052, 13.029], [-0.347, 5.028, 13.071], [-7.59, 5.006, 13.134], [-5.661, 0.694, 13.533], [-12.861, 0.648, 13.649], [-4.138, 3.438, 14.384], [-11.366, 3.165, 14.076], [-2.196, 2.519, 14.46], [-9.405, 2.468, 14.542], [-5.902, 2.404, 14.588], [-13.253, 2.468, 14.569], [-0.564, 1.313, 14.584], [-7.714, 1.203, 14.818], [-3.447, 0.904, 14.9], [-10.337, 0.645, 14.853], [-0.45, 3.774, 14.809], [-7.562, 3.671, 14.891], [-15.205, 4.057, 16.809], [-12.649, 3.453, 17.154], [-9.921, 3.245, 17.221], [-7.353, 3.601, 16.921], [-17.931, 3.428, 16.84], [-15.846, 6.55, 17.045], [-13.236, 5.946, 17.047], [-10.722, 5.759, 16.81], [-6.754, 6.072, 16.905], [-18.6, 5.953, 16.966], [-16.827, 4.7, 18.809], [-14.217, 4.684, 19.114], [-11.247, 4.658, 19.078], [-8.586, 4.727, 18.95], [-5.767, 4.689, 18.84], [-17.268, 2.192, 19.029], [-14.177, 2.179, 19.03], [-11.433, 2.111, 18.987], [-8.187, 2.191, 18.934], [-5.387, 2.165, 18.916], [-15.68, 3.436, 20.899], [-12.78, 3.436, 20.899], [-9.881, 3.436, 20.899], [-6.982, 3.436, 20.899], [-18.579, 3.436, 20.899], [-15.68, 5.958, 20.899], [-12.78, 5.958, 20.899], [-9.881, 5.958, 20.899], [-6.982, 5.958, 20.899], [-18.579, 5.958, 20.899], [-17.129, 4.697, 22.816], [-14.23, 4.697, 22.816], [-11.331, 4.697, 22.816], [-8.431, 4.697, 22.816], [-5.532, 4.697, 22.816], [-17.129, 2.175, 22.816], [-14.23, 2.175, 22.816], [-11.331, 2.175, 22.816], [-8.431, 2.175, 22.816], [-5.532, 2.175, 22.816]]}, "notes_on_the_results": {"warnings": ["The first layer's atoms have moved sideways against one another by 0.5 Å in rms, so that layer has turned or rearranged under the rest of the film, and the results are for that structure. In PET-MAD this placing takes 1.44 J/m² to part, against a median of 1.40 for all 16."]}, "run_times": ["search of a film's placings with PET-MAD (112 atoms): 167 s on 16 vCPUs (AMD EPYC).", "r²SCAN+rVV10 relaxation of a slab, 5 runs (40 to 112 atoms): 69 to 809 s each on 16 vCPUs (AMD EPYC).", "r²SCAN+rVV10 levels of a slab (112 atoms): 140 s on 16 vCPUs (AMD EPYC)."]}